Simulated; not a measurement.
{"material": "amorphous SiO₂/largely crystalline HfO₂ with an oxide layer of 75% Li and 25% Ca", "family": "dipole layers between amorphous silica and largely crystalline hafnia", "design": {"dopant": "Li", "codopant": "Ca", "share": 25}, "added_cations_1e14_per_cm2": {"Ca": 1.81, "Li": 5.44}, "method": "Learned potentials made this structure. NEP89 quenched the two films, and PET-MAD relaxed them, and then, with every mass set to 25 u, melted the middle of the stack at 5000 K, held it at 3200 K for 4.5 ps, cooled it to 1400 K in 9 ps and then to 100 K, and relaxed it. r²SCAN at 500 eV (PAW, Γ point, dipole correction) then relaxed it for up to 12 steps, towards 0.12 eV/Å. Atoms tagged 0 stayed where the potentials put them, and those tagged 2 moved as one body. The undoped stacks' and crystalline oxides' values were calculated beforehand in the DFT code, with the same PAW files. A threshold shift is the vacuum step of a blank, which is the same stack with a layer of HfO₂, less this stack's.", "check_against_measurements": "This method missed its check: for six elements, differences between mean shifts were 0.32 V off, where 0.25 was allowed and predicting no change gives 0.44. That supports a large change's direction, and not its size. The other quantities are unchecked. No measured shift was compared for Ca. No measured shift was compared for Li.", "limits": "There is no silicon channel, gate metal or fixed charge, and the layer was put at the interface by hand. The potentials have no explicit long-range electrostatics. PET-MAD's energies favour large dipoles more than r²SCAN's do, so it probably exaggerates differences between layers. The slab's free faces can set its gap. The melt's height is fixed by an assumed volume for each oxide, which the added thickness mostly repeats.", "note": "This is one small glass. Its step scatters from glass to glass by 0.6 to 1.2 V, depending on the layer, so only the mean of many is a prediction. A state's shares are as the DFT code divides it among the atoms, and another division would give other shares.", "zero_of_the_shifts": "The blank only adds HfO₂ to HfO₂, which should shift nothing, yet its vacuum step lies 0.26 ± 0.05 V from that of the stack with no layer, for an unknown cause. So the zero of these shifts is unsure by about that much, and those from the blank were mostly more negative than the measured ones.", "threshold_shift_of_all_cells_V": {"mean": -0.872, "standard_error": 0.086, "cells": 127, "mean_from_the_stack_with_no_layer": -0.613}, "r2SCAN": {"vacuum_step_hafnia_less_silica_eV": -1.453, "slab_gap_eV": 3.686, "highest_filled_state_shares": {"Si": 0.06, "O": 0.93, "Hf": 0.0, "Li": 0.01, "Ca": 0.0}, "lowest_empty_state_shares": {"Si": 0.0, "O": 0.39, "Hf": 0.61, "Li": 0.0, "Ca": 0.0}, "threshold_shift_V": -0.63, "largest_force_left_eV_per_angstrom": 0.088, "dopants": {"Ca": {"effective_coordination_number": 4.83, "oxygen_bond_angstrom": 2.354, "share_of_its_oxygens_on_Si": 0.64, "share_of_its_oxygens_on_Hf": 0.73}, "Li": {"effective_coordination_number": 3.11, "oxygen_bond_angstrom": 1.899, "share_of_its_oxygens_on_Si": 0.71, "share_of_its_oxygens_on_Hf": 0.36}}, "Si_O_Si_bridges": 41, "oxygens_on_one_Si": 14, "O_O_bonds": 0}, "structure_from_the_learned_potentials": {"cell_angstrom": [10.5, 10.5, 28.0], "elements": "Si Si Si O O Si O Si O O O O O Si O Si O Si O O O Si O O Si O O O O O Si Si Si O Si Si O Si O O O O Si O Si O O O O O Si Si O O O Si Si O O O Si O O Si O O O O O O O O Hf O O O Hf O O O O O O O O O O O Hf Hf O O O O Hf O Hf Hf Hf Hf Hf O O O O Hf O Hf O Hf Hf O O O O Hf O O Hf O Hf Hf Hf O O Hf Hf O Hf Hf O O O O Hf O O O O O O O O O Li Li Li O Li O O O O Li Ca Li Ca", "tags": "1000001001111010101000100000111111001100000110100011111111101111011010001222122122122221111112211121212112121222112111222112211122122121112212211111111111111", "positions_angstrom": [[4.383, 6.548, 11.998], [4.351, 6.326, 8.974], [2.448, 8.462, 8.126], [2.838, 4.144, 6.286], [7.627, 9.33, 5.428], [5.653, 1.527, 7.875], [4.997, 0.905, 9.234], [7.677, 0.293, 6.122], [6.146, 0.677, 6.556], [0.789, 1.62, 12.416], [8.713, 5.366, 12.42], [3.807, 6.389, 10.459], [3.132, 7.309, 12.689], [7.079, 5.138, 6.228], [7.134, 9.2, 10.051], [1.261, 4.443, 6.535], [1.444, 3.601, 10.644], [0.442, 7.311, 6.476], [3.957, 9.586, 11.008], [1.574, 8.473, 6.742], [0.241, 3.421, 5.734], [9.214, 2.897, 6.051], [5.145, 0.94, 15.518], [8.537, 1.519, 5.392], [8.112, 7.9, 6.058], [5.745, 7.101, 8.816], [7.882, 7.853, 7.679], [10.353, 6.924, 7.927], [9.463, 4.137, 10.078], [8.567, 9.768, 12.052], [0.121, 7.483, 9.445], [8.538, 9.795, 10.39], [8.235, 4.885, 10.888], [0.525, 6.118, 10.246], [7.291, 6.694, 8.668], [4.309, 4.074, 6.964], [6.964, 10.159, 14.252], [9.454, 5.059, 13.84], [3.362, 9.729, 8.474], [4.557, 2.524, 7.276], [8.149, 4.062, 5.666], [8.451, 0.153, 7.54], [8.473, 1.536, 8.408], [9.66, 8.618, 10.05], [3.689, 0.138, 9.842], [7.405, 5.312, 7.82], [1.519, 8.338, 9.456], [3.285, 7.091, 8.04], [7.002, 2.208, 8.478], [9.685, 7.836, 5.624], [8.456, 10.242, 13.577], [10.355, 2.024, 13.705], [8.028, 6.387, 10.095], [10.334, 3.67, 13.648], [5.563, 1.184, 18.725], [5.647, 9.934, 15.209], [4.235, 3.687, 13.413], [8.91, 0.831, 9.853], [4.559, 8.896, 14.653], [4.376, 4.826, 8.399], [1.981, 2.324, 11.508], [6.927, 4.069, 10.888], [3.033, 2.895, 12.604], [0.494, 4.54, 9.724], [0.984, 4.418, 8.155], [2.624, 1.263, 10.431], [4.458, 5.064, 12.588], [9.368, 2.627, 7.648], [10.426, 6.335, 14.192], [7.318, 6.586, 5.494], [1.026, 5.926, 5.898], [5.529, 4.662, 6.038], [1.6, 9.818, 18.486], [3.893, 6.43, 20.786], [6.38, 1.184, 22.545], [3.893, 9.929, 20.788], [6.617, 3.142, 18.428], [6.423, 6.43, 20.588], [1.176, 6.426, 20.609], [2.579, 8.016, 18.27], [6.379, 4.681, 22.542], [3.581, 1.176, 22.606], [8.229, 0.033, 17.629], [8.82, 8.178, 22.608], [1.135, 4.676, 22.565], [6.38, 8.186, 22.538], [9.15, 2.923, 20.794], [0.232, 9.677, 16.928], [6.678, 9.664, 18.468], [3.611, 8.072, 16.41], [7.719, 7.937, 18.334], [5.449, 3.171, 16.853], [10.27, 6.528, 16.926], [6.422, 9.937, 20.584], [2.432, 6.427, 22.189], [10.454, 4.742, 18.947], [1.27, 6.438, 18.43], [9.326, 4.606, 17.126], [10.267, 1.175, 21.089], [9.762, 1.166, 16.975], [7.673, 9.928, 22.173], [5.23, 8.2, 19.022], [1.177, 9.928, 20.608], [2.528, 6.158, 16.493], [2.527, 4.744, 18.601], [2.432, 2.926, 22.188], [1.954, 8.172, 15.154], [10.264, 4.675, 21.091], [8.555, 4.731, 15.173], [7.673, 6.428, 22.176], [2.432, 9.927, 22.189], [9.149, 9.926, 20.792], [0.197, 8.19, 19.07], [0.176, 3.114, 17.033], [6.424, 2.926, 20.586], [1.524, 2.941, 18.533], [2.877, 2.835, 16.967], [0.185, 1.395, 15.14], [7.672, 2.924, 22.175], [3.58, 8.177, 22.605], [5.011, 4.68, 21.069], [3.87, 4.685, 16.965], [6.304, 6.544, 18.47], [1.177, 2.921, 20.606], [3.895, 2.928, 20.79], [0.086, 8.053, 15.483], [4.07, 1.286, 17.252], [9.405, 9.292, 14.464], [5.01, 8.181, 21.067], [5.012, 1.179, 21.069], [3.122, 10.028, 16.961], [1.136, 8.178, 22.566], [8.819, 4.674, 22.606], [8.179, 2.647, 17.136], [10.266, 8.177, 21.091], [5.225, 4.669, 18.912], [0.093, 1.167, 18.822], [5.794, 9.292, 16.709], [1.136, 1.179, 22.566], [8.822, 1.174, 22.607], [2.63, 1.158, 18.819], [9.15, 6.427, 20.796], [3.579, 4.679, 22.604], [5.557, 2.813, 13.351], [2.565, 8.225, 11.126], [7.427, 7.699, 11.521], [4.314, 8.88, 12.801], [8.788, 1.383, 13.556], [6.161, 2.692, 11.581], [3.727, 4.268, 14.861], [5.682, 7.46, 11.998], [5.05, 6.47, 16.863], [7.679, 4.948, 18.216], [9.305, 8.827, 18.077], [2.195, 5.927, 14.137], [5.518, 8.654, 10.459], [6.852, 2.543, 15.039]]}, "structure_after_r2SCAN": {"cell_angstrom": [10.5, 10.5, 28.0], "elements": "Si Si Si O O Si O Si O O O O O Si O Si O Si O O O Si O O Si O O O O O Si Si Si O Si Si O Si O O O O Si O Si O O O O O Si Si O O O Si Si O O O Si O O Si O O O O O O O O Hf O O O Hf O O O O O O O O O O O Hf Hf O O O O Hf O Hf Hf Hf Hf Hf O O O O Hf O Hf O Hf Hf O O O O Hf O O Hf O Hf Hf Hf O O Hf Hf O Hf Hf O O O O Hf O O O O O O O O O Li Li Li O Li O O O O Li Ca Li Ca", "tags": "1000001001111010101000100000111111001100000110100011111111101111011010001222122122122221111112211121212112121222112111222112211122122121112212211111111111111", "positions_angstrom": [[4.463, 6.533, 11.944], [4.351, 6.326, 8.974], [2.448, 8.462, 8.126], [2.838, 4.144, 6.286], [7.627, 9.33, 5.428], [5.653, 1.527, 7.875], [5.039, 0.874, 9.23], [7.677, 0.293, 6.122], [6.146, 0.677, 6.556], [0.883, 1.654, 12.263], [8.774, 5.342, 12.359], [3.782, 6.459, 10.441], [3.254, 7.27, 12.718], [7.079, 5.138, 6.228], [7.177, 9.263, 10.152], [1.261, 4.443, 6.535], [1.553, 3.672, 10.612], [0.442, 7.311, 6.476], [3.959, 9.581, 10.989], [1.574, 8.473, 6.742], [0.241, 3.421, 5.734], [9.214, 2.897, 6.051], [5.335, 1.019, 15.247], [8.537, 1.519, 5.392], [8.112, 7.9, 6.058], [5.745, 7.101, 8.816], [7.882, 7.853, 7.679], [10.353, 6.924, 7.927], [9.514, 4.126, 10.062], [8.856, 9.848, 11.997], [0.134, 7.485, 9.431], [8.614, 9.837, 10.372], [8.276, 4.898, 10.828], [0.54, 6.133, 10.249], [7.291, 6.694, 8.668], [4.309, 4.074, 6.964], [7.191, 10.209, 14.084], [9.636, 5.124, 13.714], [3.362, 9.729, 8.474], [4.557, 2.524, 7.276], [8.149, 4.062, 5.666], [8.451, 0.153, 7.54], [8.473, 1.536, 8.408], [9.669, 8.641, 9.954], [3.712, 0.131, 9.821], [7.405, 5.312, 7.82], [1.534, 8.334, 9.457], [3.285, 7.091, 8.04], [7.002, 2.208, 8.478], [9.685, 7.836, 5.624], [8.702, 10.331, 13.5], [10.558, 2.106, 13.588], [8.086, 6.413, 10.065], [10.575, 3.758, 13.537], [5.95, 1.211, 18.549], [5.876, 10.018, 15.017], [4.426, 3.644, 13.248], [8.952, 0.874, 9.835], [4.835, 8.913, 14.508], [4.376, 4.826, 8.399], [2.094, 2.364, 11.416], [6.948, 4.121, 10.772], [3.16, 2.85, 12.537], [0.535, 4.56, 9.72], [0.984, 4.418, 8.155], [2.678, 1.304, 10.322], [4.541, 5.006, 12.388], [9.368, 2.627, 7.648], [10.591, 6.419, 14.001], [7.318, 6.586, 5.494], [1.026, 5.926, 5.898], [5.529, 4.662, 6.038], [1.98, 9.84, 18.284], [4.362, 6.448, 20.589], [6.849, 1.202, 22.348], [4.362, 9.948, 20.591], [7.016, 3.152, 18.228], [6.892, 6.449, 20.392], [1.645, 6.444, 20.413], [2.986, 8.032, 18.101], [6.848, 4.7, 22.346], [4.05, 1.194, 22.409], [8.604, 0.106, 17.522], [9.289, 8.196, 22.412], [1.604, 4.695, 22.369], [6.849, 8.205, 22.342], [9.619, 2.941, 20.597], [0.558, 9.718, 16.77], [7.046, 9.7, 18.266], [3.914, 8.066, 16.218], [8.094, 7.973, 17.99], [5.843, 3.183, 16.661], [10.661, 6.513, 16.731], [6.891, 9.955, 20.388], [2.901, 6.445, 21.992], [10.884, 4.755, 18.759], [1.681, 6.447, 18.23], [9.702, 4.625, 16.966], [10.736, 1.193, 20.892], [10.126, 1.205, 16.804], [8.142, 9.946, 21.976], [5.66, 8.208, 18.833], [1.646, 9.946, 20.411], [2.898, 6.146, 16.336], [2.951, 4.762, 18.433], [2.901, 2.944, 21.992], [2.192, 8.156, 15.057], [10.734, 4.693, 20.894], [8.797, 4.784, 15.071], [8.142, 6.446, 21.979], [2.901, 9.946, 21.993], [9.618, 9.944, 20.595], [0.601, 8.198, 18.866], [0.569, 3.149, 16.841], [6.894, 2.944, 20.389], [1.923, 2.966, 18.338], [3.275, 2.85, 16.806], [0.502, 1.441, 14.964], [8.142, 2.942, 21.978], [4.049, 8.195, 22.408], [5.48, 4.698, 20.873], [4.28, 4.695, 16.809], [6.716, 6.569, 18.252], [1.646, 2.94, 20.41], [4.364, 2.947, 20.593], [0.335, 8.105, 15.351], [4.432, 1.28, 17.083], [9.646, 9.41, 14.409], [5.479, 8.199, 20.87], [5.482, 1.198, 20.872], [3.426, 10.046, 16.758], [1.605, 8.197, 22.369], [9.288, 4.692, 22.41], [8.566, 2.679, 16.95], [10.735, 8.196, 20.894], [5.638, 4.688, 18.708], [0.502, 1.203, 18.637], [6.072, 9.478, 16.55], [1.606, 1.197, 22.369], [9.292, 1.192, 22.411], [3.028, 1.168, 18.641], [9.619, 6.445, 20.6], [4.048, 4.697, 22.407], [5.753, 2.792, 13.102], [2.601, 8.151, 11.13], [7.48, 7.737, 11.476], [4.374, 8.878, 12.73], [8.983, 1.486, 13.518], [6.236, 2.632, 11.288], [4.043, 4.249, 14.72], [5.754, 7.443, 11.914], [5.422, 6.509, 16.672], [8.087, 4.958, 18.078], [9.676, 8.915, 17.957], [2.345, 5.813, 14.086], [5.546, 8.669, 10.408], [7.092, 2.635, 14.788]]}, "run_times": ["melt and quench of 2 cells with the learned potential PET-MAD, 64 runs (157 atoms): 1,968 to 5,883 s each on 4 vCPUs (AMD EPYC, Intel Xeon).", "r²SCAN relaxation, 127 runs (157 atoms): 94 to 970 s each on 16 vCPUs (AMD EPYC, Intel Xeon).", "HSE06 single point, 4 runs (157 atoms): 369 to 795 s each on 16 vCPUs (AMD EPYC, Intel Xeon)."]}